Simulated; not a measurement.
{"formula": "Pt2VS6", "space_group": "P-1", "property": "refractive index and optical absorption", "method": {"name": "r²SCAN+rVV10 by independent particles, moved to HSE06's gap, without excitons, local fields, phonons or spin–orbit coupling", "program": "dft", "known_error": "We have no test on magnets, and in our tests on 54 other crystals with direct gaps over 1.2 eV, it missed the refractive index measured below the gap by 3% on average."}, "notes": ["HSE06 can open a false gap in a magnetic chalcogenide, pnictide or intermetallic compound of V, Cr, Fe, Co or Ni that is really a metal, or make a real gap far too wide: in one of our tests three times the measured one.", "The onsets share the error of HSE06's gap. In our tests on 44 magnetic insulators of 3d metals, HSE06 missed the measured gap, mostly an edge of absorption, by 0.7 eV on average, and was usually too wide.", "Coordinates of k are in the reciprocal axes of the conventional cell.", "The remaining notes are on the crystal's structure and ground state.", "r²SCAN+rVV10 can choose the wrong magnetic order, or give one to a crystal that really has none."], "caution": "Some of these results are doubtful; see the notes after them.", "structure": {"cell": {"a": 6.012, "b": 6.947, "c": 9.004, "alpha": 99.2, "beta": 95.52, "gamma": 107.79}, "sites": [["Pt", "2i", 0.0014, 0.4131, 0.1765], ["Pt", "2i", 0.0034, 0.0903, 0.8325], ["V", "2i", 0.0227, 0.2635, 0.4747], ["S", "2i", 0.2181, 0.698, 0.0751], ["S", "2i", 0.2261, 0.0307, 0.4123], ["S", "2i", 0.2271, 0.2035, 0.0816], ["S", "2i", 0.2275, 0.3757, 0.7375], ["S", "2i", 0.2429, 0.889, 0.7509], ["S", "2i", 0.2497, 0.5586, 0.4216]], "relaxed_in": "r²SCAN+rVV10", "starting_structure": "a calculated one from the Alexandria database"}, "values": {"refractive_index_at_long_wavelengths": 3.56, "electronic_permittivity": 12.8, "refractive_index_at_589_nm": 3.96, "refractive_index_at_589_nm_by_polarisation": {"nearly perpendicular to the bc plane": 3.31, "at 33° from b": 4.14, "at 23° from c": 4.42}, "birefringence_at_long_wavelengths": 1.045, "birefringence_at_589_nm": 1.111, "abbe_number": null, "onset_of_direct_absorption_at_1_per_μm_eV": 0.98, "onset_above_band_gap_eV": 0.07, "onset_of_direct_absorption_at_10_per_μm_eV": 1.38, "direct_absorption_at_589_nm_per_μm": 12, "efficiency_of_an_ideal_solar_cell_0.5_μm_thick_by_direct_absorption_percent": 28.4}, "ground_state": {"method": "r²SCAN+rVV10", "program": "dft", "energy_above_hull_meV_per_atom": 61, "magnetic_order": "ferromagnetic", "kind_of_order_is_decided_in_this_method": false}, "notes_on_the_results": {"notes": ["Every transition is moved up by 0.72 eV, which makes the least direct gap 0.98 eV, as in HSE06. The band gap in HSE06 is 0.92 eV, and without phonons nothing is absorbed between the two.", "The transition across r²SCAN+rVV10's least direct gap, at a point near k = (0.06, 0.09, 0.41), is weak: its Kane energy 2|p|²/m is 0.13 eV, as a mean over polarisations. The first transition at that point whose mean Kane energy is 1 eV or more lies 2.03 eV higher.", "The polarisations' onsets lie close together: their spread, from where one reaches 1 per μm to where all do, is 0.04 eV.", "Up to 8 eV, the mean ε₂, smoothed by 0.1 eV, has peaks of 5.4 at 1.3 eV and 15 at 3.8 eV.", "Light of 589 nm lies above the direct gap, so the index there is the real part of a complex one, which we haven't tested and which can change fast with the wavelength. The mean index rises by 0.0995 from 656 to 486 nm, for an Abbe number of 29.9, which doesn't count, since the crystal absorbs at or near those wavelengths.", "The mean indices, the absorption, its onsets and the efficiency are from n and k averaged over the three principal polarisations, whose permittivities are the eigenvalues of the complex tensor. The electronic permittivity is the mean of those eigenvalues in the static limit, and so needn't be the mean index squared. At 589 nm the three polarisations have indices of 3.33, 4.13 and 4.41, and coefficients 4πk/λ of 10, 16 and 10 per μm. The principal polarisations aren't all linear here, so their indices differ from those of linear ones, which give the birefringence. Where the polarisations differ much, a real film or powder can be far from their mean, depending on its grains' size and orientation.", "Sunlight (AM1.5G) offers 52.1 mA/cm² above the band gap of 0.92 eV, of which a film 500 nm thick on a mirror, with no reflection at its front, absorbs 49.0 by direct transitions. With only the radiative loss of a perfect absorber with that gap, a film's efficiency would be 28.4%. That is as uncertain as the absorption near the edge.", "The shift exceeds the gap that it corrects, so the strength of the absorption near the edge is uncertain. Where that absorption is strong, the index is uncertain too, even at long wavelengths. In a magnet one shift for all transitions is crude, and those within an ion's own shell, which colour many such crystals, are missing. Local fields would lower the index and the absorption most for light polarised perpendicular to its layers. In our tests on four layered semiconductors, that index less the one within the layers was 0.2 to 0.6 too high, so a large birefringence may be half the real one, and a small one many times too small or of the wrong sign. If p, d or f levels of Pt form a band edge, spin–orbit coupling mixes them, which can brighten a weak or forbidden transition, though not one that parity forbids.", "The remaining notes are on the crystal's structure and ground state.", "The crystal's relaxation began in space group C2/m with 9 atoms in the primitive cell, and didn't keep that symmetry.", "The magnetic order is undecided, since the lowest states are too close to rank with confidence.", "Calculated moments can open a gap as narrow as this crystal's in one that is really a metal, as r²SCAN's do in TaSe₂, though a real gap may also be wider."]}, "run_times": {"this_property": ["HSE06 single point with band energies, 5 runs (18 atoms, 24 k-points, spin-polarised): from 76 s (bands at 15 k-points) to 91 s (bands at 7 k-points) on 16 vCPUs (AMD EPYC), summing to 7.0 min.", "PBEsol+U single point, 6 runs (18 atoms, 8 k-points, spin-polarised): 10 to 15 s each on 4 vCPUs (AMD EPYC), summing to 77 s.", "PBEsol+U search for the lowest filling of the orbitals (18 atoms, 8 k-points, spin-polarised, light settings): 90 s on 4 vCPUs (AMD EPYC).", "r²SCAN+rVV10 single point with independent-particle optics (18 atoms, 280 k-points, 184 bands, k·p interpolation between the k-points, spin-polarised): 2.8 min on 16 vCPUs (AMD EPYC).", "r²SCAN+rVV10 single point with independent-particle optics (18 atoms, 280 k-points, 1 k-point for the optics, 52 empty bands, spin-polarised): 3.4 min on 16 vCPUs (AMD EPYC).", "Together these used 3.7 vCPU-hours."]}}